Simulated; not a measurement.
{"formula": "Y8SiSe3S4", "space_group": "R-3m", "property": "Bader charges", "method": {"name": "r²SCAN, with Bader's analysis of the density", "program": "our DFT code", "known_error": "In our tests on over 100 crystals, our DFT code's and VASP's mean charges of an element differed by 0.01 e in the median, and by about 0.3 e at most, in perchlorates, where our DFT code's match a calculation with all the electrons."}, "notes": ["Sites are numbered by element in the order of the structure's list, and are given only where an element's atoms differ by 0.05 e or more.", "A Bader charge is not an oxidation state: in a salt it's usually smaller, and in an alloy it also counts how the atoms share the space.", "Our own script averages the atoms' charges, and gives any maximum of the density on a bond between two like atoms of a non-metal or metalloid to those atoms.", "Electrons between the atoms, as in an electride, count as an atom's unless the density has a maximum there."], "values": {"mean_charges_e": {"Y": 1.72, "Si": -2.24, "Se": -1.56, "S": -1.72}, "charges_of_unlike_sites_e": {"S1": -1.61, "S2": -1.76}, "mean_basin_volumes_Å3": {"Y": 15.7, "Si": 32.5, "Se": 31.2, "S": 27.9}}, "structure": {"cell": {"a": 8.013, "c": 19.603}, "sites": [["Y", "6c", 0, 0, 0.2426], ["Y", "18h", 0.1602, 0.8398, 0.0861], ["Si", "3a", 0, 0, 0], ["Se", "9e", 0.5, 0, 0], ["S", "3b", 0, 0, 0.5], ["S", "9d", 0.5, 0, 0.5]], "relaxed_in": "r²SCAN", "starting_structure": "a calculated one from the Alexandria database"}, "ground_state": {"method": "r²SCAN", "program": "our DFT code", "energy_above_hull_meV_per_atom": 11, "magnetic_order": "none"}, "run_times": {"this_property": ["Our DFT code, r²SCAN single point with Bader charges (16 atoms, 676 k-points): 17 s on 16 vCPUs (AMD EPYC)."]}}